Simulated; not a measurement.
{"material": "amorphous Si₀.₉Zr₀.₁O₁.₂₂N₀.₅₂ on GaN", "family": "amorphous insulators on GaN and silicon carbide", "design": {"channel": "GaN", "host": "Si", "guest": "Zr", "share": 0.1, "nitrogen": 0.3}, "what": "one cell of amorphous Si₀.₉Zr₀.₁O₁.₂₂N₀.₅₂", "formula": "Zr4N22O51Si38", "method": "Quenched from the melt with the learned potential PET-MAD, which also gave the vibrations, and relaxed with its cell in r²SCAN (our DFT code). The gap with vibrations is from one snapshot, so its difference from the gap at rest is noisy. A gap is at Γ. It passes over one filled level for every 20 anions, and up to as many empty ones that are spread over fewer than ten atoms. The optical permittivity is from r²SCAN in VASP.", "check_against_measurements": {"summary": "Barriers for holes were compared with 18 photoemission values from three groups, mostly of simple oxides on GaN. A change of insulator within one group's values was 0.63 eV off, against 1.03 eV for predicting no change, but among the metal oxides alone it was hardly better than predicting no change. Barriers for electrons failed the same check (1.6 eV off, no better than no change), and oxynitrides, the interface's own dipole and the other properties are unchecked.", "properties": {"barrier for holes": {"bar": "missed, with an error in a change of 0.63 eV, where 0.5 was allowed and predicting no change gives 1.03", "least_change_taken_as_resolved": "0.65 eV"}}, "failed": {"barrier for electrons": "an error in a change of 1.63 eV, against a bar of 0.50 and 1.60 for predicting no change"}}, "known_limit": "Against 12 measured cases on GaN and SiC, ten of this method's conduction edges were within about 0.8 eV, as often high as low. MgO's was about 3 eV too low, and that of an oxide of Al and Ti 1.5 eV too high. So a change in the barrier for electrons between insulators was no better than predicting none.", "caveats": ["By our own rule, a cell is partly crystallised if its cations' strongest Bragg peak is over half a perfect crystal's. Glassy ones have 0.15 to 0.4 of it, and some lie between.", "The hybrid's gaps of these glasses can miss those of real films by about 2 eV either way. Silica's is 9.9 eV against a measured 8.9 (Afanas'ev and Stesmans, 2000), and MgO's barriers on GaN are 2.3 eV for holes and 0.1 for electrons, against a measured 1.2 and 2.8 (Supardan and colleagues, 2019)."], "quench_ps": 13.8, "partly_crystallised": false, "density_g_cm3": 2.844, "optical_permittivity_zz": 2.896, "gap_ev": {"r2scan": 4.111, "hse06": 5.111, "dielectric_dependent_pbe0": 6.748, "dielectric_dependent_pbe0_with_vibrations": 6.466}, "cations": {"Si": {"anions_around": 4.0, "median_bond_angstrom": 1.652}, "Zr": {"anions_around": 7.25, "median_bond_angstrom": 2.219}}, "largest_force_left_ev_angstrom": 0.041, "structure_from_learned_potential": {"lattice_angstrom": [[11.478, 0.0, 0.0], [0.0, 11.478, 0.0], [0.0, 0.0, 11.478]], "sites_fractional": [["N", 0.2638, 0.9923, 0.9681], ["O", 0.9246, 0.3931, 0.6502], ["O", 0.0697, 0.2023, 0.7428], ["N", 0.5899, 0.9871, 0.1645], ["Si", 0.8651, 0.515, 0.6032], ["Si", 0.3517, 0.0916, 0.8944], ["Si", 0.6705, 0.6998, 0.977], ["Si", 0.4682, 0.5388, 0.0764], ["N", 0.6931, 0.4108, 0.3813], ["O", 0.255, 0.0987, 0.3785], ["O", 0.0037, 0.9137, 0.2229], ["Si", 0.1076, 0.2338, 0.1788], ["O", 0.5898, 0.7187, 0.627], ["O", 0.5759, 0.6261, 0.0454], ["Si", 0.4866, 0.3048, 0.9272], ["Si", 0.3644, 0.1664, 0.1385], ["Si", 0.4761, 0.6407, 0.3156], ["O", 0.835, 0.2743, 0.0548], ["O", 0.0228, 0.7297, 0.0661], ["Si", 0.9283, 0.9631, 0.5435], ["O", 0.0359, 0.0415, 0.5812], ["Si", 0.947, 0.3501, 0.0048], ["O", 0.0274, 0.1216, 0.1442], ["Si", 0.4529, 0.3902, 0.6558], ["O", 0.4634, 0.4164, 0.0102], ["N", 0.8991, 0.6389, 0.667], ["Si", 0.9485, 0.2813, 0.7395], ["O", 0.4681, 0.1856, 0.2431], ["O", 0.8434, 0.7722, 0.2548], ["O", 0.6238, 0.8881, 0.7638], ["N", 0.6674, 0.8358, 0.0331], ["O", 0.9109, 0.8869, 0.6686], ["O", 0.657, 0.6789, 0.8399], ["Si", 0.065, 0.5572, 0.3881], ["O", 0.9088, 0.5274, 0.4486], ["N", 0.2213, 0.768, 0.9329], ["N", 0.0763, 0.3365, 0.0797], ["O", 0.7077, 0.8984, 0.3787], ["O", 0.9485, 0.3426, 0.8664], ["Si", 0.9292, 0.0345, 0.1919], ["Si", 0.3267, 0.9898, 0.4281], ["Si", 0.5982, 0.0196, 0.8075], ["O", 0.6404, 0.1144, 0.3628], ["Zr", 0.2079, 0.1089, 0.6424], ["N", 0.253, 0.2339, 0.1976], ["O", 0.3315, 0.0108, 0.5658], ["O", 0.2491, 0.8761, 0.3949], ["N", 0.5748, 0.7502, 0.2567], ["Si", 0.7516, 0.033, 0.3942], ["O", 0.4633, 0.0231, 0.8402], ["Si", 0.3719, 0.7397, 0.945], ["Si", 0.6999, 0.3228, 0.0563], ["Zr", 0.5302, 0.3636, 0.3134], ["O", 0.0854, 0.2564, 0.3186], ["N", 0.801, 0.0399, 0.5325], ["O", 0.6359, 0.1038, 0.7015], ["O", 0.2941, 0.1546, 0.7841], ["O", 0.4688, 0.329, 0.7879], ["Si", 0.5351, 0.0621, 0.2824], ["Si", 0.781, 0.5275, 0.3669], ["O", 0.7983, 0.6651, 0.0303], ["Si", 0.8197, 0.5384, 0.0913], ["O", 0.631, 0.3118, 0.1765], ["Si", 0.1701, 0.9081, 0.8888], ["O", 0.8096, 0.5424, 0.2303], ["O", 0.4971, 0.5257, 0.6725], ["N", 0.9474, 0.4954, 0.0443], ["O", 0.1854, 0.2539, 0.5166], ["Si", 0.5701, 0.759, 0.7603], ["O", 0.5176, 0.5973, 0.4466], ["N", 0.4024, 0.1936, 0.9936], ["N", 0.0833, 0.7078, 0.3393], ["Si", 0.7569, 0.1416, 0.6363], ["Si", 0.7119, 0.7704, 0.3224], ["O", 0.0314, 0.9304, 0.9361], ["O", 0.3413, 0.6857, 0.3227], ["Si", 0.6673, 0.3702, 0.5239], ["O", 0.456, 0.9824, 0.3679], ["N", 0.2218, 0.8126, 0.1631], ["O", 0.1722, 0.575, 0.0957], ["O", 0.368, 0.6126, 0.0062], ["Si", 0.9722, 0.8096, 0.3157], ["Si", 0.2258, 0.7682, 0.3081], ["Si", 0.8861, 0.7599, 0.7278], ["Si", 0.0703, 0.4813, 0.1267], ["Si", 0.1619, 0.7142, 0.0642], ["Si", 0.3097, 0.9158, 0.0911], ["N", 0.4288, 0.832, 0.053], ["N", 0.8601, 0.1618, 0.7364], ["N", 0.1546, 0.9636, 0.7546], ["Zr", 0.9939, 0.0332, 0.7795], ["Si", 0.6929, 0.9849, 0.052], ["O", 0.7436, 0.2596, 0.5619], ["N", 0.7139, 0.501, 0.5887], ["Si", 0.224, 0.2349, 0.3577], ["N", 0.4767, 0.5195, 0.2252], ["N", 0.1546, 0.5051, 0.4826], ["O", 0.9436, 0.8695, 0.4408], ["O", 0.8621, 0.7989, 0.8572], ["N", 0.835, 0.9953, 0.0858], ["Si", 0.2375, 0.3917, 0.5103], ["O", 0.442, 0.7507, 0.8221], ["O", 0.6242, 0.2739, 0.9473], ["O", 0.858, 0.0702, 0.3082], ["O", 0.6719, 0.0454, 0.9267], ["Si", 0.5826, 0.586, 0.5769], ["O", 0.3167, 0.3468, 0.3893], ["O", 0.7203, 0.4611, 0.0305], ["Si", 0.5525, 0.8412, 0.1355], ["Zr", 0.8974, 0.8322, 0.0263], ["O", 0.3528, 0.0251, 0.1676], ["O", 0.0455, 0.4905, 0.2648], ["O", 0.3145, 0.3975, 0.6289], ["O", 0.7309, 0.6578, 0.4055], ["N", 0.5243, 0.3439, 0.5321]]}, "structure_after_r2scan": {"lattice_angstrom": [[11.557, -0.116, 0.212], [-0.116, 11.623, 0.339], [0.212, 0.339, 11.127]], "sites_fractional": [["N", 0.2656, 0.9923, 0.9639], ["O", 0.9226, 0.3923, 0.6592], ["O", 0.0678, 0.1895, 0.7451], ["N", 0.5917, 0.9873, 0.1581], ["Si", 0.8613, 0.5135, 0.6144], ["Si", 0.3525, 0.0969, 0.8873], ["Si", 0.6759, 0.7073, 0.9721], ["Si", 0.4689, 0.5399, 0.0762], ["N", 0.6887, 0.4231, 0.3807], ["O", 0.2617, 0.1024, 0.4179], ["O", 0.0013, 0.9132, 0.2032], ["Si", 0.1085, 0.2302, 0.1844], ["O", 0.5931, 0.719, 0.6181], ["O", 0.5783, 0.6271, 0.0378], ["Si", 0.4878, 0.306, 0.937], ["Si", 0.3611, 0.1576, 0.1437], ["Si", 0.4721, 0.6419, 0.3193], ["O", 0.8311, 0.2783, 0.0746], ["O", 0.0217, 0.7216, 0.0768], ["Si", 0.9306, 0.968, 0.5336], ["O", 0.0377, 0.0432, 0.5708], ["Si", 0.9481, 0.3474, 0.0132], ["O", 0.0328, 0.1244, 0.1349], ["Si", 0.4496, 0.3899, 0.6597], ["O", 0.4637, 0.4171, 0.0163], ["N", 0.8978, 0.6349, 0.6754], ["Si", 0.9502, 0.2711, 0.7427], ["O", 0.4653, 0.1757, 0.2419], ["O", 0.8415, 0.7791, 0.249], ["O", 0.6201, 0.9001, 0.7423], ["N", 0.6719, 0.8381, 0.0305], ["O", 0.9076, 0.8831, 0.6584], ["O", 0.6701, 0.6987, 0.8291], ["Si", 0.0574, 0.5564, 0.3915], ["O", 0.9063, 0.5312, 0.453], ["N", 0.2257, 0.7707, 0.9323], ["N", 0.0755, 0.3402, 0.0893], ["O", 0.707, 0.8944, 0.3828], ["O", 0.9509, 0.3207, 0.8755], ["Si", 0.9292, 0.0354, 0.1733], ["Si", 0.3273, 0.9782, 0.4394], ["Si", 0.5961, 0.0258, 0.7928], ["O", 0.6398, 0.107, 0.3592], ["Zr", 0.2108, 0.0987, 0.6322], ["N", 0.2518, 0.2237, 0.2067], ["O", 0.331, 0.979, 0.5822], ["O", 0.2416, 0.8781, 0.3938], ["N", 0.5742, 0.7512, 0.2586], ["Si", 0.7505, 0.0288, 0.3882], ["O", 0.4643, 0.0302, 0.8358], ["Si", 0.3741, 0.7428, 0.9442], ["Si", 0.6986, 0.327, 0.0675], ["Zr", 0.5226, 0.3706, 0.3259], ["O", 0.0823, 0.2423, 0.3288], ["N", 0.8058, 0.0441, 0.5239], ["O", 0.6342, 0.1155, 0.6831], ["O", 0.2969, 0.1547, 0.7693], ["O", 0.4691, 0.3261, 0.794], ["Si", 0.5365, 0.0579, 0.2796], ["Si", 0.7817, 0.534, 0.3671], ["O", 0.8008, 0.6669, 0.0213], ["Si", 0.8236, 0.5403, 0.0849], ["O", 0.6232, 0.3175, 0.1902], ["Si", 0.1724, 0.9088, 0.8899], ["O", 0.8171, 0.5562, 0.2268], ["O", 0.494, 0.5228, 0.6784], ["N", 0.9492, 0.4932, 0.0373], ["O", 0.1782, 0.2602, 0.5227], ["Si", 0.5751, 0.769, 0.749], ["O", 0.5159, 0.5931, 0.4509], ["N", 0.3984, 0.1916, 0.9935], ["N", 0.0772, 0.7077, 0.344], ["Si", 0.7635, 0.1457, 0.6246], ["Si", 0.7088, 0.7722, 0.3231], ["O", 0.0386, 0.9283, 0.9483], ["O", 0.3399, 0.69, 0.3334], ["Si", 0.6689, 0.3728, 0.5271], ["O", 0.4541, 0.9748, 0.3708], ["N", 0.2197, 0.8082, 0.1645], ["O", 0.1727, 0.5738, 0.0959], ["O", 0.371, 0.6138, 0.0065], ["Si", 0.972, 0.8109, 0.3099], ["Si", 0.2229, 0.7668, 0.3152], ["Si", 0.8879, 0.7569, 0.7291], ["Si", 0.067, 0.4818, 0.1275], ["Si", 0.1605, 0.7126, 0.0677], ["Si", 0.3098, 0.9135, 0.0897], ["N", 0.4298, 0.8336, 0.0514], ["N", 0.8602, 0.1551, 0.7312], ["N", 0.1467, 0.9616, 0.7512], ["Zr", 0.9869, 0.023, 0.7805], ["Si", 0.6977, 0.987, 0.0396], ["O", 0.7541, 0.2673, 0.5491], ["N", 0.7114, 0.498, 0.5981], ["Si", 0.2207, 0.2328, 0.3688], ["N", 0.4712, 0.5245, 0.2305], ["N", 0.1519, 0.504, 0.4818], ["O", 0.9456, 0.878, 0.4301], ["O", 0.8805, 0.8066, 0.8585], ["N", 0.8397, 0.0003, 0.0649], ["Si", 0.235, 0.3943, 0.5114], ["O", 0.4489, 0.7544, 0.8175], ["O", 0.6241, 0.2769, 0.9601], ["O", 0.8544, 0.066, 0.291], ["O", 0.6727, 0.0467, 0.9095], ["Si", 0.585, 0.5858, 0.5806], ["O", 0.3164, 0.3473, 0.3881], ["O", 0.7226, 0.4634, 0.0321], ["Si", 0.5521, 0.8438, 0.1321], ["Zr", 0.9011, 0.8295, 0.0374], ["O", 0.3446, 0.0168, 0.1725], ["O", 0.0364, 0.4905, 0.2691], ["O", 0.3144, 0.3992, 0.6283], ["O", 0.732, 0.6592, 0.41], ["N", 0.5255, 0.3432, 0.5373]]}, "run_times": ["r²SCAN and HSE06 on the channel's crystal in our DFT code (4 atoms): 11 s on 16 vCPUs (Intel Xeon).", "melt, quench and vibrations of the glass with PET-MAD, 6 runs (115 atoms): 2,120 to 2,953 s each on 4 vCPUs (AMD EPYC).", "r²SCAN relaxation of the glass in our DFT code, 5 runs (115 atoms): 186 to 619 s each on 16 vCPUs (Intel Xeon).", "levels of the glass in our DFT code, once with HSE06 and twice with dielectric-dependent PBE0, 5 runs (115 atoms): 243 to 343 s each on 16 vCPUs (Intel Xeon).", "r²SCAN relaxation of the glass in our DFT code, with no result: 742 s on 16 vCPUs (Intel Xeon).", "melt and quench of the insulator on the channel with PET-MAD, 10 runs (302 atoms): 1,487 to 3,063 s each on 16 vCPUs (AMD EPYC).", "r²SCAN relaxation of the stack in our DFT code, 10 runs (392 atoms): 412 to 1,457 s each on 16 vCPUs (Intel Xeon)."]}